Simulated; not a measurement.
{"formula": "Na2SrGeS4", "space_group": "R3c", "property": "an insulator's quasiparticle gap, as photoemission measures it", "method": {"name": "G₀W₀, starting from the crystal as relaxed in r²SCAN", "program": "dft", "settings": {"start": "HSE06"}, "as_run": ["G₀W₀ from HSE06, by the DFT code, on the structure that r²SCAN relaxed in the DFT code, with the screening's full dependence on frequency and without spin–orbit coupling or phonons."], "by_quantity": ["band gap, least direct gap: G₀W₀ from HSE06"], "in_general": "One step of many-body perturbation theory corrects a starting functional's band edges for screened exchange and correlation. Excitons, phonons and spin–orbit coupling, which usually lower absorption edges, are left out. Started from r²SCAN it averaged 0.1 eV above 24 simple solids' measured gaps, and started from HSE06 0.3, scattering by 0.2. From r²SCAN, shallow filled d levels left gaps too narrow, by 1.4 eV in CuCl and 0.5 in ZnO, probably partly because our basis is incomplete. The DFT code calculates the quasiparticle levels. Our own scripts extrapolate them in plane waves and k-points, interpolate the corrections onto the crystal's denser bands, and for heavy atoms may estimate spin–orbit coupling from its effect in r²SCAN."}, "notes": ["G₀W₀ from HSE06, by the DFT code, on the structure that r²SCAN relaxed in the DFT code, with the screening's full dependence on frequency and without spin–orbit coupling or phonons."], "caution": "Some of these results are doubtful; see the notes after them.", "values": {"band_gap_by_G₀W₀_from_HSE06_in_eV": 4.85, "least_direct_gap_by_G₀W₀_from_HSE06_in_eV": 4.85, "excess_of_the_least_direct_gap_over_the_band_gap_by_G₀W₀_from_HSE06_in_eV": 0}, "structure": {"cell": {"a": 23.673, "c": 6.948}, "sites": [["Na", "18b", 0.0064, 0.4648, 0], ["Na", "18b", 0.0673, 0.358, 0.8134], ["Sr", "18b", 0.145, 0.0103, 0.2739], ["Ge", "18b", -0.0003, 0.191, 0.7778], ["S", "18b", 0.002, 0.2532, 0.5322], ["S", "18b", 0.0082, 0.1064, 0.6821], ["S", "18b", 0.0741, 0.2534, 0.9915], ["S", "18b", 0.1852, 0.4258, 0.6112]], "relaxed_in": "r²SCAN", "starting_structure": "a measured one from the Crystallography Open Database"}, "notes_on_the_results": {"notes": ["Band gap by G₀W₀: 4.85 eV, direct, at Γ. Other k-points, in another valley or along a flat band, lie so near an edge in energy that whether the gap is direct is too close to tell. Taken at face value, the valence band is 0.03 eV lower at the zone-boundary point k = (0.5, 0.5, 0) than at Γ. Here k is in the reciprocal axes of the conventional cell.", "In HSE06, G₀W₀'s two edge states lie 3.82 eV apart. With bare exact exchange in place of HSE06's exchange and correlation they would lie 10.1 eV apart, so screening takes back 5.3 eV. The quasiparticles' weights Z are 0.79 at the top and 0.83 at the bottom.", "Convergence: 5 k-points, with the screening and the empty bands cut off at 100 eV, give an unconverged 4.82 eV. Extrapolating the mesh, from 2 and 5 points, changes that by −0.01 eV. Extrapolating the basis, by runs with harder PAW files and cutoffs of up to 260 eV on a coarser mesh, from r²SCAN, and by a remainder that is fitted to higher cutoffs in small cells, changes it by +0.04 eV. The numerical error is about ±0.05 eV, mostly from the basis.", "Spin–orbit coupling changes r²SCAN's gap by under 0.02 eV."], "on_the_method": {"caveats": ["The numerical error is about ±0.05 eV, mostly from the basis."], "uncertainty_of_the_calculation": {"band gap": "0.05 eV"}}}, "run_times": {"this_calculation": ["G₀W₀@HSE06 quasiparticle energies with their ground state (48 atoms, 2 k-points, 2,750 bands, 100 eV screening cutoff): 4.6 min on 16 vCPUs (Intel Xeon).", "G₀W₀@HSE06 quasiparticle energies with their ground state (48 atoms, 5 k-points, 2,750 bands, 100 eV screening cutoff): 6.2 min on 60 vCPUs (AMD EPYC).", "G₀W₀@r²SCAN quasiparticle energies with their ground state, 2 runs (48 atoms, 2 k-points): 1.9 min (2,750 bands, 100 eV screening cutoff) and 4.7 min (2,944 bands, 105 eV screening cutoff) on 16 vCPUs (Intel Xeon).", "G₀W₀@r²SCAN quasiparticle energies with their ground state, 2 runs (48 atoms, 2 k-points): 5.1 min (5,608 bands, 165 eV screening cutoff) and 23 min (10,899 bands, 260 eV screening cutoff) on 60 vCPUs (AMD EPYC).", "r²SCAN single point with band energies (48 atoms, 8 k-points, bands at 2 k-points): 36 s on 4 vCPUs (AMD EPYC).", "r²SCAN+SOC single point with band energies (48 atoms, 8 k-points, with a search for the band edges over many further k-points): 2.2 min on 16 vCPUs (AMD EPYC).", "Together these used 38 vCPU-hours."]}}